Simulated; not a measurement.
{"formula": "C6H14N8O4S2", "space_group": "C2/c", "property": "orbital make-up of the electronic states", "method": {"name": "r²SCAN+rVV10, with Löwdin's projections of the states", "program": "our DFT code", "known_error": "In our tests on 61 crystals, our DFT code and VASP agreed within 0.05 eV on a centre and 1 point on a share nine times in ten, but another choice of orbitals often changes a share by 10 to 60% of itself, and typically moves a centre by 0.1 eV, or by 0.3 for an early metal's d and 0.7 for a metal's p."}, "notes": ["Our DFT code projects the states on free atoms' orbitals, made orthogonal by Löwdin's method, and our own script averages over energy, so counts and shares are approximate.", "A shell's centre is the mean energy of the middle 80% of its filled states, over all its element's atoms, and its marks are the means around their 10% and 90% points. Its count includes its share of the bonds, so a formally empty shell has one too.", "Energies are from the valence-band top, and states are counted down to −12 eV. A shell may have gaps between its marks, so its centre is a mean and needn't be a level. Weight in a distant band can pull a mark far out, and the centre too.", "The shares of the highest filled and the lowest empty state are means over any states that are degenerate with them. Those within 0.3 eV can differ, since a flatter band nearby can outweigh that state.", "The rest of the states lies in shells that aren't named, such as most elements' outer s, or in no orbital, as between the atoms.", "The remaining notes are on the crystal's structure and ground state.", "In a crystal of molecules, the gap in r²SCAN+rVV10 was typically 35 to 45% narrower than by G₀W₀ in our tests."], "caution": "Some of these results are doubtful; see the notes after them.", "values": {"filled_shells": {"C 2p": {"electrons_per_atom": 1.8, "centre_eV": -6.31, "lower_mark_eV": -10.1, "upper_mark_eV": -3.7}, "H 1s": {"electrons_per_atom": 0.5, "centre_eV": -8.02, "lower_mark_eV": -10.2, "upper_mark_eV": -5.6}, "O 2p": {"electrons_per_atom": 4.7, "centre_eV": -3.08, "lower_mark_eV": -7.2, "upper_mark_eV": -0.5}, "N 2p": {"electrons_per_atom": 3.9, "centre_eV": -5.63, "lower_mark_eV": -9.7, "upper_mark_eV": -1.1}, "S 3p": {"electrons_per_atom": 4.4, "centre_eV": -1.17, "lower_mark_eV": -4.8, "upper_mark_eV": -0.1}}, "shares_within_0.3_eV_of_the_valence_band_top_percent": {"S 3p": 65, "O 2p": 16, "N 2p": 13, "C 2p": 2, "H 1s": 1, "the rest": 3}, "shares_within_0.3_eV_of_the_conduction_band_bottom_percent": {"C 2p": 48, "N 2p": 21, "S 3p": 10, "O 2p": 10, "H 1s": 1, "the rest": 9}, "shares_of_the_highest_filled_state_percent": {"S 3p": 69, "O 2p": 15, "N 2p": 10, "C 2p": 2, "H 1s": 1, "the rest": 3}, "shares_of_the_lowest_empty_state_percent": {"C 2p": 49, "N 2p": 27, "S 3p": 13, "H 1s": 1, "O 2p": 1, "the rest": 9}}, "structure": {"cell": {"a": 10.229, "b": 12.028, "c": 10.678, "beta": 98.17}, "sites": [["C", "8f", 0.0845, 0.1743, 0.0724], ["C", "8f", 0.1354, 0.3756, 0.1011], ["C", "8f", 0.2334, 0.3102, 0.5194], ["H", "8f", 0.0578, 0.0089, 0.1059], ["H", "8f", 0.0856, 0.346, 0.9156], ["H", "8f", 0.1208, 0.0888, 0.2382], ["H", "8f", 0.1301, 0.4876, 0.9606], ["H", "8f", 0.1587, 0.2542, 0.2354], ["H", "8f", 0.1846, 0.4234, 0.283], ["H", "8f", 0.1936, 0.4711, 0.6669], ["O", "8f", 0.1737, 0.3717, 0.4354], ["O", "8f", 0.2323, 0.1629, 0.3668], ["N", "8f", 0.0908, 0.0834, 0.1435], ["N", "8f", 0.1157, 0.4053, 0.9814], ["N", "8f", 0.1244, 0.2683, 0.1408], ["N", "8f", 0.1682, 0.45, 0.1913], ["S", "8f", 0.0324, 0.17, 0.9155]], "relaxed_in": "r²SCAN+rVV10", "starting_structure": "a calculated one from the Materials Cloud three-dimensional crystals database, as copied in the data set Massive Atomic Diversity"}, "ground_state": {"method": "r²SCAN+rVV10", "program": "our DFT code", "energy_above_hull_meV_per_atom": 60, "magnetic_order": "none"}, "notes_on_the_results": {"notes": ["What a shell has below the lowest energy that is counted, as in the 2s bands of N, O and F, is left out, so its count can be short. That limit may run through a band here, so the marks and centres of C 2p and H 1s may depend on it."]}, "run_times": {"this_property": ["Our DFT code, r²SCAN+rVV10 single point with density of states (68 atoms, 48 k-points, 294-point k-mesh for the density of states): 61 s on 16 vCPUs (AMD EPYC)."]}}